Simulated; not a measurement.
{"formula": "YN", "space_group": "Fm-3m", "property": "point defect", "of": {"defect": "interstitial H"}, "method": {"name": "HSE06 supercell at one k-point, with the atoms held where r²SCAN left them after a search in PBEsol, and corrected for its size", "program": "VASP 6.6.1, with our DFT code for the band gap and the permittivities, and pydefect 0.10.1 for the correction", "known_error": "Hydrogen's levels were 0.09 eV from measured ones on average in eight semiconductors."}, "notes": ["Charges from +1 to −1 were calculated, in a supercell of 54 atoms whose images lie 10.4 Å apart. There, at one mean-value k-point, away from Γ, VASP relaxed ten defect structures with PBEsol, and then, with r²SCAN, the best at each charge that the defect held. A relaxation stops, often at its first step in the second functional, once it is predicted to gain under 4 meV more in the first or 8 meV in the second, and that gain is counted. One that runs out of steps may have up to 50 meV left. The size correction (after Kumagai and Oba) uses a static permittivity of 79.", "Only the nearest neighbours are listed, so longer bonds may be left out.", "A shallow level's depth isn't the hybrid's own, since the model takes its mass and permittivity from the study in r²SCAN."], "caution": "Some of these results are doubtful; see the notes after them.", "values": {"host_band_gap_eV": 1.1, "stable_charges": [1, 0], "transition_levels": [{"charges": "+1/0", "above_valence_band_eV": 1.1, "below_conduction_band_eV": 0.0, "kind": "shallow donor"}]}, "structure": {"cell": {"a": 4.896}, "sites": [["Y", "4a", 0, 0, 0], ["N", "4b", 0.5, 0.5, 0.5]], "relaxed_in": "r²SCAN", "starting_structure": "a measured one from the Crystallography Open Database"}, "ground_state": {"method": "r²SCAN", "program": "our DFT code", "energy_above_hull_meV_per_atom": 0, "magnetic_order": "none"}, "notes_on_the_results": {"notes": ["VASP then ran HSE06 on two of the defect's structures and on the perfect cell, with the atoms held. Those are the states that were stable in r²SCAN or might become so, and the hybrid hasn't tested any other charge. The valence-band top is the perfect cell's highest level, moved by r²SCAN's step from its k-point to the true top, and the gap of 1.1 eV is HSE06's by our DFT code.", "As the Fermi level rises through the gap, the defect's charge goes from +1 to 0. (+1/0) is shallow: no deeper state of its electron was found, and a hydrogen-like model with a calculated band mass of 0.23 free-electron masses binds it by under 0.01 eV. No negative state was found to be stable in the gap.", "Counting from the valence-band top, the study from r²SCAN's energies, in the same gap, has (+1/0) shallow, under 0.01 eV from the conduction-band bottom by a hydrogen-like model.", "At a charge of +1, it has 1 N at 1.02 Å.", "In HSE06 some of the charge is in a band at a charge of 0, so that state is left out.", "These further numbers aren't settled. A state at a charge of 0 isn't counted, since some of the charge is in a band. If it is counted, then by HSE06's own states, at +1 and 0, (+1/0) lies 0.63 eV inside the conduction band. The energy of so spread an electron depends on the cell. At its one k-point, the perfect crystal's lowest empty level lies 0.89 eV above the conduction-band bottom, and the electron gains up to 0.17 eV by exchange with itself.", "The remaining notes are on the crystal's structure and ground state.", "At its size, the gap in r²SCAN is typically 20 to 40% too narrow, by our tests, and can be under half the real one."]}, "run_times": {"this_property": ["Our DFT code, r²SCAN single point (2 atoms, 7×7×7 k-mesh): 4 s on 4 vCPUs (AMD EPYC).", "Our DFT code, HSE06 single point (2 atoms, 8×8×8 k-mesh): 4 s on 16 vCPUs (AMD EPYC).", "Our DFT code, r²SCAN single point with band energies (2 atoms, 9×9×9 k-mesh, bands at 4 k-points): 7 s on 4 vCPUs (Intel Xeon).", "Our DFT code, r²SCAN DFPT Γ-point phonons, permittivity and Born charges with their ground state (2 atoms, 9×9×9 k-mesh, 15×15×15 k-mesh for the density and further k-points of its own for the field's response): 22 s on 4 vCPUs (Intel Xeon).", "pydefect, finite-size charge corrections, 11 runs: 2 to 3 s each on 4 vCPUs, summing to 25 s.", "Its runs, timed or not, include those on the perfect crystal, and the semilocal search for the defect's structures."]}}